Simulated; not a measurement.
{"formula": "Ba2CuTeO6", "space_group": "I4/mmm", "property": "electric field gradients and quadrupole couplings", "method": {"name": "r²SCAN", "program": "dft", "known_error": "In our tests on 74 crystals, none a known magnet or with a U, 83 quadrupole couplings lay typically 10% from the measured ones, but small ones can be far off, and in four salts with nearly degenerate d orbitals Fe's Mössbauer splittings were mostly 1.6 to 3 times too large."}, "notes": ["The gradients are for atoms at rest. Vzz is the tensor's principal value of largest size. A coupling is the size of eQVzz/h, for the isotope's tabulated quadrupole moment Q (Stone, IAEA, INDC(NDS)-0833, 2021). A site's number counts its element's sites in the structure's order.", "Spin–orbit coupling is left out, which can move the gradients at and beside Te. In our tests it moved some heavy elements' by next to nothing, and Bi's in Bi₂Se₃ by over half.", "The gradients are those of the magnetic state, whose order, uneven filling of the orbitals or slight distortion can give a site a gradient or an asymmetry that the structure's symmetry forbids. Where it makes a site's atoms differ, the largest is given. An NQR line leaves out the hyperfine field of that order, which would split it.", "The remaining notes are on the crystal's structure and ground state.", "A real form can lie above another if it is made at high pressure or temperature. DFT can also misrank two forms, as r²SCAN puts rutile above anatase, and hcp Co above bcc.", "r²SCAN can choose the wrong magnetic order, or give one to a crystal that really has none."], "caution": "The crystal's structure or ground state is in some doubt; see the notes after the results.", "values": {"sites": {"Ba": {"Vzz_1e21_V_per_m2": 0.55, "asymmetry": 0.01, "isotope": "137Ba", "quadrupole_coupling_size_MHz": 3.13, "highest_NQR_line_MHz": 1.57}, "Cu": {"Vzz_1e21_V_per_m2": -16.5, "asymmetry": 0.01, "Vzz_axis": "along c", "isotope": "63Cu", "quadrupole_coupling_size_MHz": 87.9, "highest_NQR_line_MHz": 43.9}, "Te": {"Vzz_1e21_V_per_m2": -12.6, "asymmetry": 0.0}, "O1": {"Vzz_1e21_V_per_m2": 12.7, "asymmetry": 0.0, "isotope": "17O", "quadrupole_coupling_size_MHz": 7.88, "highest_NQR_line_MHz": 2.36}, "O2": {"Vzz_1e21_V_per_m2": 14.4, "asymmetry": 0.09, "isotope": "17O", "quadrupole_coupling_size_MHz": 8.92, "highest_NQR_line_MHz": 2.67}}}, "structure": {"cell": {"a": 5.588, "c": 8.729}, "sites": [["Ba", "4d", 0, 0.5, 0.25], ["Cu", "2a", 0, 0, 0], ["Te", "2b", 0, 0, 0.5], ["O", "4e", 0, 0, 0.2813], ["O", "8h", 0.2524, 0.2524, 0]], "relaxed_in": "r²SCAN", "starting_structure": "a measured one from the Crystallography Open Database"}, "ground_state": {"method": "r²SCAN", "program": "dft", "energy_above_hull_meV_per_atom": 7, "magnetic_order": "antiferromagnetic"}, "notes_on_the_results": {"notes": ["By Löwdin's projections, Cu's d orbitals hold 9.27 electrons, and dxy + dx²−y² − (dxz + dyz)/2 − dz² is −0.62, with z along the axis of Vzz. These counts move charge from anions to cations, so they compare only between sites with like neighbours, and to about 0.03 electron. A positive imbalance makes Vzz more positive, but uneven p orbitals, which aren't counted, often outweigh it.", "The remaining notes are on the crystal's structure and ground state.", "The crystal's relaxation began in space group I4/m with 10 atoms in the primitive cell, and ended within 0.03 Å of the higher symmetry of space group I4/mmm.", "The crystal lies 7 meV per atom above another structure of this formula, one from the Materials Project in space group P-1.", "Without a U, the gap in r²SCAN of a compound with moments on an open d shell can be several times too narrow."]}, "run_times": {"this_property": ["r²SCAN single point with electric field gradients (20 atoms, 150 k-points, spin-polarised): 34 s on 16 vCPUs (AMD EPYC).", "r²SCAN single point (20 atoms, 150 k-points, spin-polarised): 36 s on 16 vCPUs (AMD EPYC).", "Together these used 19 vCPU-minutes."]}}